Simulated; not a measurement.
{"formula": "C7H13CoN6", "space_group": "P2_1/m", "property": "effective masses", "method": {"name": "r²SCAN+rVV10 without spin–orbit coupling or phonons, as the bare bands' conductivity masses, averaged over each edge's carriers at 300 K", "program": "The DFT code and BoltzTraP2 26.3.1"}, "notes": ["A carrier's mass is the harmonic mean over directions.", "The distance to the next band is the least at one k-point, among the states within 0.1 eV of the edge.", "Coordinates of k are in the reciprocal axes of the conventional cell.", "The remaining notes are on the crystal's structure and ground state.", "In a crystal of molecules, the gap in r²SCAN+rVV10 was typically 35 to 45% narrower than by G₀W₀ in our tests."], "caution": "Some of these results are doubtful; see the notes after them.", "structure": {"cell": {"a": 6.448, "b": 12.319, "c": 7.22, "beta": 115.86}, "sites": [["Co", "2e", 0.1411, 0.25, 0.4876], ["C", "2e", 0.338, 0.25, 0.7652], ["C", "4f", -0.0159, 0.6478, 0.8974], ["C", "4f", 0.0513, 0.6493, 0.4784], ["C", "4f", 0.2673, 0.1186, 0.2229], ["N", "2e", 0.4747, 0.25, 0.9363], ["N", "2e", 0.9646, 0.25, 0.1843], ["N", "4f", 0.1793, 0.5907, 0.4545], ["N", "4f", 0.3275, 0.1333, 0.4441], ["H", "2e", 0.7895, 0.25, 0.1368], ["H", "4f", 0.0324, 0.6553, 0.0622], ["H", "4f", 0.0913, 0.5852, 0.8752], ["H", "4f", 0.2887, 0.0619, 0.4947], ["H", "4f", 0.2968, 0.0343, 0.1933], ["H", "4f", 0.3782, 0.1694, 0.1813], ["H", "4f", 0.5021, 0.1424, 0.5223]], "relaxed_in": "r²SCAN+rVV10", "starting_structure": "a measured one from the Crystallography Open Database"}, "values": {"electron_mass_mₑ": 7.5, "electron_masses_by_direction_mₑ": {"at 9° from a": 4.0, "at 9° from the normal to the ab plane": 9.8, "along b": 19}, "electron_density_of_states_mass_mₑ": 13, "effective_density_of_conduction_states_at_300_K_per_cm3": 1.2e+21, "conduction_bottom_at": "zone-boundary point k = (0, 0, 0.5)", "distance_to_the_next_conduction_band_eV": 0.0, "hole_mass_mₑ": 5.0, "hole_masses_by_direction_mₑ": {"along a": 2.8, "along b": 4.6, "normal to the ab plane": 46}, "hole_density_of_states_mass_mₑ": 6.5, "effective_density_of_valence_states_at_300_K_per_cm3": 4.1e+20, "valence_top_at": "zone-boundary point k = (0.5, 0, −0.5)", "distance_to_the_next_valence_band_eV": 0.0}, "ground_state": {"method": "r²SCAN+rVV10", "program": "dft", "energy_above_hull_meV_per_atom": 139, "magnetic_order": "none"}, "notes_on_the_results": {"notes": ["HSE06 puts the valence top at zone-boundary point k = (0, 0, 0.5), so the holes' masses may differ from these.", "A check of the slopes at some points suggests that the interpolation makes the electrons about 8% too heavy.", "The remaining notes are on the crystal's structure and ground state.", "Its volume ends 5% smaller than in the measured structure from which it began. The calculation leaves out thermal and zero-point expansion."], "on_the_method": {"known_error": "We have no test on crystals of molecules or on bands as narrow as its electrons' and holes', whose masses depend strongly on the functional, and whose real carriers often hop as small polarons."}}, "run_times": {"this_property": ["r²SCAN+rVV10 single point with band energies, 5 runs (54 atoms, 20 k-points): from 16 s (bands at 44 k-points) to 98 s (bands at 320 k-points) on 16 vCPUs, summing to 3.7 min.", "BoltzTraP2, band interpolation and Boltzmann transport (54 atoms, 10 bands, 553 irreducible k-points): 5 s on 4 vCPUs (Intel Xeon).", "Together these used 59 vCPU-minutes."]}}